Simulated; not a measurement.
{"formula": "Y3Zn3Ge", "space_group": "Imm2", "property": "magnetic moments under pressure", "method": {"name": "r²SCAN, from cells of slightly less and more volume with the shape and atoms relaxed, at 0 K", "program": "dft", "known_error": "In our tests of r²SCAN on three strongly magnetic metals, the net moment's fall with pressure was within 12% of the measured one in two of them, but three times too small in YFe₂, and in 29 crystals whose d ln m/d ln V was 1 or more, another meta-GGA found no magnetic order in half, and typically differed by a factor of two in the rest."}, "notes": ["The remaining notes are on the crystal's structure and ground state.", "r²SCAN can give a metal moments that are too large, or that the real one lacks, and can choose the wrong order."], "caution": "The crystal's structure or ground state is in some doubt; see the notes after the results.", "structure": {"cell": {"a": 4.025, "b": 4.125, "c": 18.788}, "sites": [["Y", "2a", 0, 0, 0], ["Y", "2a", 0, 0, 0.375], ["Y", "2b", 0, 0.5, 0.1799], ["Zn", "2a", 0, 0, 0.5437], ["Zn", "2a", 0, 0, 0.8261], ["Zn", "2b", 0, 0.5, 0.7516], ["Ge", "2b", 0, 0.5, 0.6213]], "relaxed_in": "r²SCAN", "starting_structure": "a calculated one from the Alexandria database"}, "values": {"log_moment_slope_with_log_volume": -0.73, "hydrostatic_bulk_modulus_GPa": 70.5}, "ground_state": {"method": "r²SCAN", "program": "dft", "energy_above_hull_meV_per_atom": 98, "magnetic_order": "antiferromagnetic", "kind_of_order_is_decided_in_this_method": false}, "notes_on_the_results": {"notes": ["With 2% less and more volume (steps of 0.02 in ln V), and the shape and atoms relaxed, in the same magnetic order, the pressure changes by +1.47 and −1.35 GPa, which is a bulk modulus of 70.5 GPa. Each 1% of volume changes a by 0.46%, b by 0.25% and c by 0.29%.", "The integral of the spin density's size, which is 0.15 μB per atom, changes by +1.43% when squeezed and by −1.48% when stretched, so d ln m/d ln V is −0.73.", "The remaining notes are on the crystal's structure and ground state.", "The magnetic order is undecided, since the lowest states are too close to rank with confidence."]}, "run_times": {"this_property": ["r²SCAN relaxation in a fixed cell, 6 runs (14 atoms, 288 k-points, spin-polarised): from 51 s (2 steps) to 2.1 min (3 steps) on 16 vCPUs (Intel Xeon), summing to 8.7 min."]}}